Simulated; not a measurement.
{"formula": "La3MnGaS7", "space_group": "P6_3", "property": "band gap", "method": {"name": "HSE06, without phonons or spin–orbit coupling", "program": "dft", "known_error": "In our tests on eight chalcogenides of divalent manganese, HSE06 missed the measured gap by 0.3 eV on average, and was about 1 eV too narrow in the one oxide."}, "notes": ["HSE06's band edges were sought on its k-mesh, at points where the ground state's bands lie at or near their edges, and where its own levels pointed to a narrower gap. So a place that symmetry doesn't fix is usually taken from those bands, and is only rough.", "Excitations within a partly filled d shell can absorb light far below this gap.", "Coordinates of k are in the reciprocal axes of the conventional cell.", "The remaining notes are on the crystal's structure and ground state.", "r²SCAN can choose the wrong magnetic order, or give one to a crystal that really has none."], "values": {"band_gap_eV": 3.04, "gap_type": "indirect", "valence_top_at": "A", "conduction_bottom_at": "near k = (0.3, 0.3, 0)", "least_direct_gap_eV": 3.14, "least_direct_gap_at": "near k = (0.3, 0.3, 0)"}, "structure": {"cell": {"a": 10.266, "c": 6.068}, "sites": [["La", "6c", 0.1394, 0.3748, 0], ["Mn", "2a", 0, 0, 0.2186], ["Ga", "2b", "1/3", "2/3", 0.5814], ["S", "2b", "1/3", "2/3", 0.2131], ["S", "6c", 0.0883, 0.2334, 0.4602], ["S", "6c", 0.1003, 0.5823, 0.7291]], "relaxed_in": "r²SCAN", "starting_structure": "a measured one from the Crystallography Open Database"}, "ground_state": {"method": "r²SCAN", "program": "dft", "energy_above_hull_meV_per_atom": 0, "band_gap_eV": 2.1, "magnetic_order": "antiferromagnetic"}, "run_times": {"this_property": ["HSE06 single point with band energies (24 atoms, 16 k-points, bands at 2 k-points, spin-polarised): 2.1 min on 16 vCPUs (AMD EPYC)."]}}